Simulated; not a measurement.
{"formula": "AlNbO4", "space_group": "I4_1md", "property": "relaxed structure and formation energy", "method": {"name": "r²SCAN", "program": "dft", "known_error": "On oxides and halides in our tests, it missed measured formation enthalpies by 0.07 eV per atom and volumes by 1% on average. Its competing phases and elements may have used any of our builds. Put on one zero, their energies agreed within 0.13 meV per atom in nine of ten, but about one magnetic run in fifty ended in another state."}, "notes": ["A learned potential took the relaxation's first steps, and DFT finished it. No distortion of lower symmetry was looked for, except any that an order of spins or orbitals brings, so the crystal may be unstable against one.", "The hull is built from a list of measured and predicted phases of these elements, in the same method. Most of those were relaxed by a learned potential and then loosely by DFT, which in a few left the potential's cell as it was.", "In our tests the cohesive energies of 22 transition metals missed by 0.4 eV per atom on average, and a compound carries its elements' errors in proportion.", "A label such as O1 counts that element's sites, in the structure's order.", "The formation energy is relative to fcc Al, bcc Nb and O₂ molecules.", "The gap in r²SCAN is typically 20 to 30% too narrow, by our tests."], "values": {"formation_energy_eV_per_atom": -3.033, "energy_above_hull_meV_per_atom": 58, "cohesive_energy_eV_per_atom": 6.6, "band_gap_eV": 2.6, "gap_is_direct": true, "least_direct_gap_eV": 2.6, "density_g_per_cm3": 4.93, "volume_Å3_per_atom": 10.31, "magnetic_order": "none", "dimensions_of_bonding": 3, "is_polar": true, "nearest_neighbours_Å": {"Al–O": 1.87, "Nb–O": 1.92}, "neighbours": {"Al": "6 O (2 at 1.87, 2 at 1.94 and 2 at 1.96 Å) [AlO₆ octahedron, angles 82 to 97°]", "Nb": "6 O (2 at 1.92, 2 at 1.98 and 2 at 2.06 Å) [NbO₆ octahedron, angles 75 to 100°]", "O1": "1 Al at 1.87 Å and 2 Nb at 1.98 and 2.06 Å", "O2": "1 Nb at 1.92 Å and 2 Al at 1.94 and 1.96 Å"}, "shortest_distances_of_other_pairs_Å": {"Al–Nb": 2.89, "Al–Al": 3.56, "Nb–Nb": 3.56}, "lowest_mixture_of_other_formulas": [{"formula": "Nb2O5", "space_group": "C2/c", "share_of_atoms": 0.583, "formation_energy_eV_per_atom": -2.889, "structure_is_from": "the Materials Project"}, {"formula": "Al2O3", "space_group": "R-3c", "share_of_atoms": 0.417, "formation_energy_eV_per_atom": -3.308, "structure_is_from": "the Materials Project"}], "energy_above_that_mixture_meV_per_atom": 30}, "structure": {"cell": {"a": 6.467, "c": 5.918}, "sites": [["Al", "4a", 0, 0, 0], ["Nb", "4a", 0, 0, 0.489], ["O", "8b", 0, 0.1945, 0.7653], ["O", "8b", 0, 0.1995, 0.2496]], "relaxed_in": "r²SCAN", "before_relaxation": {"source": "a calculated one from the Alexandria database", "space_group": "I4_1md", "cell": {"a": 6.553, "c": 5.99}, "sites": [["Al", "4a", 0, 0, 0], ["Nb", "4a", 0, 0, 0.4894], ["O", "8b", 0, 0.194, 0.7678], ["O", "8b", 0, 0.2, 0.2501]]}}, "notes_on_the_results": {"notes": ["Through its 6 O, Al shares edges with 2 Nb, and corners with 4 Al (Al–O–Al 131°) and 4 Nb. Through its 6 O, Nb shares edges with 2 Al, and corners with 4 Al and 4 Nb (Nb–O–Nb 123°).", "The crystal lies 58 meV per atom above another structure of this formula, one from the Materials Project in space group C2/m. That structure has a formation energy of −3.091 eV per atom and 11.8 Å³ per atom, and is listed with 12 atoms in its primitive cell. On its own mesh of k-points, that structure's gap is 4.1 eV in r²SCAN.", "No moments survive from a start with parallel spins.", "The band gap is direct, at Γ."]}, "run_times": {"relaxation_and_ground_state": ["The learned potential PET-MAD, first guess at the structure, which DFT may not use (12 atoms): 11 s on 4 vCPUs (AMD EPYC).", "r²SCAN single point, 2 runs (12 atoms): 23 s (72 k-points, spin-polarised) and 24 s (7×7×7 k-mesh) on 4 vCPUs (Intel Xeon).", "r²SCAN relaxation (12 atoms, 72 k-points, 6 steps): 13 s on 4 vCPUs (Intel Xeon).", "r²SCAN single point with band energies, 2 runs (12 atoms, 72 k-points): 8 s (bands at 3 k-points) and 14 s (bands at 59 k-points) on 4 vCPUs (Intel Xeon).", "Together these used 6.2 vCPU-minutes."]}}